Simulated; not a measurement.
{"formula": "Bi2O3", "space_group": "P2_1/c", "property": "relaxed structure and ground state", "method": {"name": "r²SCAN+D3", "program": "dft", "in_general": "The crystal is relaxed with density functional theory in a plane-wave PAW code, using r²SCAN+D3, with spin. That is r²SCAN, a meta-GGA functional, with the D3(BJ) correction for dispersion forces. DFT starts from a learned potential's guess (PET-MAD or PET-OMat) where that lies near the starting structure, and from the starting structure too where the guess goes far. A few collinear magnetic orders are tried wherever a moment survives, and the relaxation keeps the starting symmetry unless such an order lowers it. All this is at 0 K, for perfectly ordered crystals, without zero-point energy, spin–orbit coupling or a Hubbard U. D3 adds an attraction between pairs of atoms, whose strength goes by their elements and their numbers of neighbours. It is used with Becke–Johnson damping and without its three-body term. D4 has one, but its pair terms differ too, since they depend on charges and have other fitted numbers. In the binding between layers, chains or molecules, that difference outweighed the triples in about half of 38 crystals that we compared. For some elements the pairs' strength can change abruptly with the number of neighbours, which put steps of up to 75 meV per atom in the energies of their measured crystals as we scaled the cells. Such steps turned up with Cr, Mn, Fe, Co, Ni, Ge, Mo, Tc, Ru, Pd, In, Sn, W, Re, Tl and Pb, though seldom with some of them.", "caveats": ["Spin–orbit coupling, which is left out, may narrow this gap. In our tests on 266 insulators with bismuth, pooled over methods from PBE and r²SCAN to hybrids and G₀W₀, it took 0.45 eV off the gap in the median, and up to 1.7."]}, "values": {"volume_Å3_per_atom": 16.33, "density_g_per_cm3": 9.48, "formation_energy_eV_per_atom": -1.325, "band_gap_eV": 2.7, "least_direct_gap_eV": 2.92, "magnetic_order": "none"}, "structure": {"cell": {"a": 5.858, "b": 8.103, "c": 7.463, "beta": 112.8}, "sites": [["Bi", "4e", 0.023, 0.1852, 0.3637], ["Bi", "4e", 0.4592, 0.5441, 0.7233], ["O", "4e", 0.2311, 0.5303, 0.9898], ["O", "4e", 0.2652, 0.5483, 0.374], ["O", "4e", 0.2767, 0.1992, 0.2079]], "relaxed_in": "r²SCAN+D3", "starting_structure": "a measured one from the Crystallography Open Database", "before_relaxation": {"space_group": "P2_1/c", "cell": {"a": 5.844, "b": 8.157, "c": 7.503, "beta": 112.97}, "sites": [["Bi", "4e", 0.0227, 0.1837, 0.3615], ["Bi", "4e", 0.4599, 0.5426, 0.7238], ["O", "4e", 0.232, 0.5283, 0.9894], ["O", "4e", 0.2649, 0.5477, 0.3728], ["O", "4e", 0.2771, 0.1957, 0.2074]]}}, "measured": ["Measured at an unlisted temperature: a = 5.844 Å, b = 8.157 Å, c = 7.503 Å and β = 112.97° (Ivanov et al., Powder Diffraction 16, 227, 2001; COD 1526458). The relaxed volume is 0.8% smaller. In the measured cell, the relaxed fractional coordinates put every atom within 0.03 Å of its measured place."], "notes_on_the_results": {"notes": ["Relaxed Bi₂O₃: space group P2_1/c, 20 atoms in the primitive cell, 16.33 Å³ per atom, 9.48 g/cm³", "Neighbours: Bi1 has 5 O (3 at 2.13 to 2.22 and 2 at 2.50 to 2.59 Å). Bi2 has 6 O at 2.15 to 2.80 Å. O1 has 4 Bi at 2.13 to 2.80 Å. O2 has 3 Bi (1 at 2.15, 1 at 2.21 and 1 at 2.41 Å). O3 has 4 Bi (2 at 2.22, 1 at 2.52 and 1 at 2.59 Å, the nearest two 110° apart). The shortest Bi–Bi distance is 3.43 Å.", "Formation energy: −1.325 eV per atom, from rhombohedral Bi (space group R-3m) and O₂ molecules.", "Magnetism: no moments survive from a start with parallel spins.", "Band gap (r²SCAN+D3): 2.70 eV, indirect, from a point near k = (0.14, 0, −0.52) to a point near k = (0, 0.08, 0). The least direct gap is 2.92 eV, at a point near k = (0.28, 0, 0.26). Spin–orbit coupling, which is left out, may narrow this gap. In our tests on 266 insulators with bismuth, pooled over methods from PBE and r²SCAN to hybrids and G₀W₀, it took 0.45 eV off the gap in the median, and up to 1.7. Here k is in the reciprocal axes of the conventional cell."]}, "run_times": {"this_calculation": ["r²SCAN+D3 single point (20 atoms, 36 k-points, spin-polarised): 85 s on 4 vCPUs (Intel Xeon).", "r²SCAN+D3 single point (20 atoms, 120 k-points): 17 s on 16 vCPUs (Intel Xeon).", "r²SCAN+D3 relaxation (20 atoms, 36 k-points, 7 steps): 19 s on 16 vCPUs (AMD EPYC).", "r²SCAN+D3 single point with band energies, 2 runs (20 atoms, 36 k-points): 7 s (bands at 36 k-points) and 12 s (bands at 89 k-points) on 16 vCPUs (AMD EPYC).", "r²SCAN+D3 single point with band energies (20 atoms, 36 k-points, bands at 9 k-points): 11 s on 4 vCPUs (AMD EPYC).", "s-dftd3, D3 dispersion energies at several volumes (20 atoms): 1 s on 4 vCPUs (AMD EPYC).", "Together these used 21 vCPU-minutes."]}}